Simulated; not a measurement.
{"property": "core-level binding energies and their shifts (XPS)", "surface": "β-Si₃N₄(0001) with 6.0 NH₂ and 6.0 NH per nm²", "species": "ClF3 (chlorine trifluoride), after a reaction on the surface. It is split into ClF2 (with no bond to the surface) and F (bonded to the surface's N). Within the adsorbate 1 Cl–F bond opened.", "structure_from": "r²SCAN+rVV10 in our DFT code relaxed it, after a search with a learned potential. That search was for the whole adsorbate and met this product on the way, so other products may lie lower, and the barrier to it wasn't calculated. In that functional it lies at -1.98 eV from the clean slab and the free adsorbate.", "series": ["Core levels of the products of the adsorption of fluorinating gases on β-Si₃N₄(0001) with 6.0 NH₂ and 6.0 NH per nm², changing the gas", "Core levels of the products of the adsorption of the compounds MF3 on β-Si₃N₄(0001) with 6.0 NH₂ and 6.0 NH per nm², changing the central atom M", "Core levels of the products of the adsorption of ClF3 on NHx-ended nitrides, changing the nitride", "Core levels of the products of the adsorption of ClF3 on the metals, nitrides and oxides that meet in selective deposition, changing the surface", "Core levels of the products of the adsorption of ClF3 on β-Si₃N₄(0001), changing how the surface is ended"], "slab": "The slab was cut from the bulk crystal, with five atomic planes. Its lowest layers are held at the bulk's places, and their cut bonds are capped with H. Its top was annealed with the learned potential PET-MAD-S 1.6, and r²SCAN+rVV10 then chose among several forms. Here its cell has 45 Si, 69 N, 45 H, Cl and 3 F in all, on 1.50 nm², which makes 0.67 of the added species per nm². The crystal's own narrow channels run straight through the slab, to its held back.", "definition": "A binding energy is the energy that takes one electron out of that atom's core shell, with the other electrons relaxed and the nuclei held, as in the main line of an X-ray photoelectron spectrum (XPS). It counts from the clean face's vacuum level, with the substrate's own lines held where they are on the clean face, as spectra are aligned in practice. A measured spectrum counts from the sample's Fermi level, and so lies several eV lower, so it's the distances between the lines here, the substrate's included, that compare with one. A shift is this line less the other, so that a positive one is a higher binding energy. Its initial-state part is the change in the depth of the shell's Kohn–Sham level without a hole, and its final-state part is the rest, which is negative where the hole is better screened. Satellites, multiplets and vibrations are left out.", "method": "Plane-wave PAW DFT in VASP 6.6.1, in r²SCAN, HSE06 and PBEsol, all on that one structure, with a cutoff of 450 eV, real-space projectors, Gaussian smearing of 0.05 eV, the Γ point, and the Coulomb kernel cut off across the vacuum. The PAW files are Si_GW, N_GW, H, Cl_GW and F. Each energy is the difference of two self-consistent total energies, with and without the hole (ΔSCF). The hole is spherical and has no spin, and the rest of the core is frozen. The runs have no spin. The electron leaves the slab. Our own classical correction turns the thin slab, with a hole in every cell, into a thick solid with one hole. It treats the hole as a charge in a layered dielectric (after Komsa and Pasquarello, Phys. Rev. Lett. 110, 095505, 2013), whose permittivity is the slab's own answer to a field in r²SCAN. With a hole the bands' fillings are held, with few or no empty bands, so VASP's warnings of too few bands and of their order are expected. The energy is minimised until a step gains under 3 meV, or for at most 16 steps (twice, if those still gain over 30), in PBEsol from the ground state's orbitals, and then in each other functional from the last one's. That aims at the state which grows out of the ground state, though where the hole pulls an empty level down, electrons can drift into it. Charges are Bader's, from critic2, and count the hole's own. They're only a rough guide to a shift, since a hole makes its atom's basin swell, and the border between two atoms of one element moves easily. So a species' gain of Bader electrons overstates what the hole draws from the slab, most of all where its atom is bonded to the surface. A bond here is a distance within about 0.4 Å of the sum of two covalent radii.", "scale": "The calculation gives only differences, so each functional is made to match one measured line of each element, which no shift depends on: F 1s at 694.31 eV in HF gas (as given by Beach, 1985); Cl 2p3/2 at 207.39 eV in HCl gas (as given by Beach, 1985); N 1s at 405.52 eV in NH3 gas (as given by Jana and Herbert, 2023); Si 2p3/2 at 107.1 eV in SiH4 gas (our estimate from the 107.3 eV that Ozaki et al., 2016 give for Si 2p, which we take for the doublet's centre).", "known_errors": "Our lab check was on OH, water and small molecules on oxides, half of them on TiO₂. r²SCAN missed 14 measured shifts between two lines of one element in one sample by 0.30 eV on average, or 11% of their mean size (HSE06 by 0.31 eV and PBEsol by 0.29 eV), and by 1.1 at most, and had the right sign in 14 of the 14 of 0.2 eV or more. It missed 4 distances between lines of unlike elements by 0.34 eV on average, or 0.16% (HSE06 by 0.26 eV and PBEsol by 0.53 eV), and by 0.5 at most. That met our own marks. It had no case like this one, with such a species on this sort of substrate, so these values' errors may be larger. On the molecules by which we chose the PAW files, r²SCAN's shifts differed on average from those of all-electron PySCF, whose whole core relaxes, by 0.03 eV for F (3%; 8 molecules; 0.01 eV in the final-state part alone), 0.09 eV for Cl (3%; 7 molecules; 0.03 eV in the final-state part alone), 0.04 eV for N (1%; 8 molecules; 0.02 eV in the final-state part alone) and 0.18 eV for Si (7%; 6 molecules; 0.11 eV in the final-state part alone). In tests on a few insulators and semiconductors, a line moved by 0.03 eV on average and 0.16 at most with the holes twice as far apart, at the same coverage (21 holes, in PBEsol); by 0.03 eV on average and 0.10 at most with a thicker slab (9 holes, in PBEsol); by 0.01 eV on average and 0.08 at most with a finer k-mesh (15 holes, in PBEsol); by 0.03 eV on average and 0.13 at most with a cutoff of 600 eV and exact projectors (9 holes, in r²SCAN). Between our thin slabs of one compound, the distance of the substrate's own lines from each other varies by up to about 0.4 eV (0.7 in SrTiO₃). No shift of a surface species from a free molecule was checked against measurements, and such a one also has the error of the face's vacuum level. The lines are for this coverage, and include the field of the species in the other cells. In three PBEsol tests outside metals, a quarter of the coverage moved a line by 0.14 to 0.37 eV, or 14 to 27% of the species' change to the vacuum level. A line also depends on its structure: bonds 0.02 Å shorter moved one molecule's Hf 4f by 0.22 eV.", "substrate": {"about": "Its own lines are of a hole on one atom near the clean slab's middle, which is only 4 Å under its outermost atoms, moved by their initial-state shifts to the mean of that element's atoms there.", "binding_energy_eV": {"Si 2p3/2": {"r²SCAN": 104.67, "HSE06": 104.68, "PBEsol": 104.55}, "N 1s": {"r²SCAN": 400.42, "HSE06": 400.44, "PBEsol": 400.55}}, "standard_deviation_of_those_atoms'_levels_in_r²SCAN_eV": {"Si": 0.05, "N": 0.1}, "electronic_permittivity_in_the_slab's_middle_in_r²SCAN": 4.1, "change_of_the_vacuum_level_from_the_clean_face's_in_r²SCAN_eV": 1.29}, "lines": [{"line": "F 1s", "atom": "F1", "which_is": "F, bonded to N of the surface", "atoms_like_it_with_itself": 1, "bond_lengths_ang": {"surface N": [1.43]}, "height_over_the_clean_face's_outermost_heavy_atom_ang": 1.1, "rerun": "So r²SCAN and HSE06 were run again from r²SCAN's own ground state, which stops sooner, with less of that transfer, and those are the values here. Where a transfer is real, the first value may be the better one. PBEsol's correction for the images takes the new dipole too. At first r²SCAN gave 690.53 eV.", "doubt": "Its energy was slow to settle, probably as electrons drifted into a level that the hole pulls down. So every functional's value may include some or all of that transfer, and a measured line may be split, or lie higher. ", "binding_energy_eV": {"r²SCAN": 690.77, "HSE06": 690.94, "PBEsol": 690.6}, "shifts": [{"from": "free ClF3's F bonded to Cl (the mean of 3 such atoms, at 693.16 eV in r²SCAN, which lie from 692.35 to 694.77)", "eV": {"r²SCAN": -2.39, "HSE06": -2.17, "PBEsol": -2.57}, "initial-state_part_in_r²SCAN_eV": -0.66, "final-state_part_in_r²SCAN_eV": -1.73}], "in_r²SCAN": {"bader_charge_without_and_with_the_hole_e": [-0.36, 0.15], "species'_gain_of_bader_electrons_with_the_hole": 0.45, "correction_for_the_hole's_images_already_included_eV": 2.07}}, {"line": "Cl 2p3/2", "atom": "Cl2", "which_is": "Cl in ClF (which has no bond to the surface), bonded to F", "atoms_like_it_with_itself": 1, "bond_lengths_ang": {"F": [1.76]}, "height_over_the_clean_face's_outermost_heavy_atom_ang": 1.9, "binding_energy_eV": {"r²SCAN": null, "HSE06": null, "PBEsol": null}}, {"line": "F 1s", "atom": "F3", "which_is": "F in ClF (which has no bond to the surface), bonded to Cl", "atoms_like_it_with_itself": 1, "bond_lengths_ang": {"Cl": [1.76]}, "hydrogen_bonds": ["accepted from N, 2.07 Å from the H"], "height_over_the_clean_face's_outermost_heavy_atom_ang": 2.4, "rerun": "So r²SCAN and HSE06 were run again from r²SCAN's own ground state, which stops sooner, with less of that transfer, and those are the values here. Where a transfer is real, the first value may be the better one. PBEsol's correction for the images takes the new dipole too. At first r²SCAN gave 688.19 eV.", "doubt": "Its energy was slow to settle, probably as electrons drifted into a level that the hole pulls down. So every functional's value may include some or all of that transfer, and a measured line may be split, or lie higher. ", "binding_energy_eV": {"r²SCAN": 688.48, "HSE06": 688.4, "PBEsol": 688.5}, "shifts": [{"from": "free ClF3's F bonded to Cl (the mean of 3 such atoms, at 693.16 eV in r²SCAN, which lie from 692.35 to 694.77)", "eV": {"r²SCAN": -4.68, "HSE06": -4.71, "PBEsol": -4.68}, "initial-state_part_in_r²SCAN_eV": -3.14, "final-state_part_in_r²SCAN_eV": -1.54}], "in_r²SCAN": {"bader_charge_without_and_with_the_hole_e": [-0.51, 0.07], "species'_gain_of_bader_electrons_with_the_hole": 0.16, "correction_for_the_hole's_images_already_included_eV": 2.35}}, {"line": "F 1s", "atom": "F4", "which_is": "F (which has no bond to the surface)", "atoms_like_it_with_itself": 1, "hydrogen_bonds": ["accepted from N, 2.12 Å from the H", "accepted from N, 2.14 Å from the H", "accepted from N, 1.43 Å from the H"], "height_over_the_clean_face's_outermost_heavy_atom_ang": 1.2, "binding_energy_eV": {"r²SCAN": 687.52, "HSE06": 687.35, "PBEsol": 687.68}, "shifts": [{"from": "free ClF3's F bonded to Cl (the mean of 3 such atoms, at 693.16 eV in r²SCAN, which lie from 692.35 to 694.77)", "eV": {"r²SCAN": -5.64, "HSE06": -5.77, "PBEsol": -5.5}, "initial-state_part_in_r²SCAN_eV": -4.09, "final-state_part_in_r²SCAN_eV": -1.55}], "in_r²SCAN": {"bader_charge_without_and_with_the_hole_e": [-0.67, 0.0], "species'_gain_of_bader_electrons_with_the_hole": 0.11, "correction_for_the_hole's_images_already_included_eV": 2.28}}, {"line": "N 1s", "atom": "N5", "which_is": "surface N bonded to 2 H and Si, and to F of the species", "atoms_like_it_with_itself": 1, "bond_lengths_ang": {"H": [1.03, 1.09], "Si": [1.89], "species F": [1.43]}, "hydrogen_bonds": ["donated to F, 1.43 Å from the H"], "height_over_the_clean_face's_outermost_heavy_atom_ang": 0.0, "rerun": "So r²SCAN and HSE06 were run again from r²SCAN's own ground state, which stops sooner, with less of that transfer, and those are the values here. Where a transfer is real, the first value may be the better one. PBEsol's correction for the images takes the new dipole too. At first r²SCAN gave 405.86 eV.", "doubt": "Its energy was slow to settle, probably as electrons drifted into a level that the hole pulls down. So every functional's value may include some or all of that transfer, and a measured line may be split, or lie higher. ", "binding_energy_eV": {"r²SCAN": 406.13, "HSE06": 406.44, "PBEsol": 405.88}, "shifts": [{"from": "the substrate's own line", "eV": {"r²SCAN": 5.71, "HSE06": 6.0, "PBEsol": 5.33}, "initial-state_part_in_r²SCAN_eV": 5.24, "final-state_part_in_r²SCAN_eV": 0.47}], "in_r²SCAN": {"bader_charge_without_and_with_the_hole_e": [-0.81, -0.9], "correction_for_the_hole's_images_already_included_eV": 2.04}}], "agreement_of_the_functionals": {"shifts_whose_sign_they_agree_on": 4, "shifts_whose_sign_they_disagree_on": 0, "their_mean_span": "0.34 eV, or 7% of the shifts' mean size"}, "clean_face's_top_atoms'_binding_energies_in_r²SCAN_eV": ["N bonded to 2 H and Si, 0.0 Å deep: 402.16", "N bonded to H and 2 Si, 1.5 Å deep: 400.95", "N bonded to 3 Si, 1.2 Å deep: 400.59", "N bonded to 3 Si, 2.9 Å deep: 400.64"], "structure": {"about": "In Å, with z along the outward normal. The atoms with lines are numbered, and the rest of the species and the slab's nearest atoms follow.", "cell_ang": [[13.158, 0.0, 0.0], [-6.579, 11.395, 0.0], [0.0, 0.0, 21.0]], "atoms": ["F1 0.00 0.00 0.00", "Cl2 -4.02 -2.29 0.89", "F3 -4.89 -3.74 1.38", "F4 -3.04 -0.66 0.17", "N5 -0.97 -0.07 -1.05", "H -1.31 0.90 -1.16", "H -1.82 -0.57 -0.57", "Si 0.07 -0.47 -2.58", "H -3.91 -4.56 -0.24", "H -3.45 0.00 -1.80", "H -5.04 -0.13 -0.39", "N -3.09 0.63 -2.52", "H 0.76 2.43 -0.85", "N 1.05 0.91 -2.56", "H -7.01 -4.49 -0.19", "H 1.82 0.84 -1.88", "H 2.67 -0.91 -0.21", "H -4.88 -2.77 -1.77", "H -6.11 -1.32 -0.80", "N -0.92 -0.40 -3.95", "N 1.05 -1.81 -2.27", "N -5.85 -0.36 -0.95", "N -3.27 -4.64 -1.02", "H -1.85 -3.09 -1.70", "Si -2.65 -0.24 -3.94", "H -2.33 -4.79 -0.69", "N 3.19 -0.67 -1.05", "N -1.30 -3.15 -2.55", "H -3.78 2.77 -0.18"]}, "run_times": ["the ground state of a slab in VASP, in PBEsol and then r²SCAN and then HSE06, with its answer to a field (163 atoms): 1,546 s on 16 vCPUs (Intel Xeon).", "a core hole of a slab in VASP, in PBEsol and then r²SCAN and then HSE06, 5 runs (163 atoms): 2,312 to 3,942 s each on 16 vCPUs (AMD EPYC).", "a core hole of a slab in VASP, in r²SCAN and then HSE06, 4 runs (163 atoms): 1,298 to 1,583 s each on 16 vCPUs (AMD EPYC)."]}